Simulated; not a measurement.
{"material": "amorphous Si₅₁H₃₁N₁₈ at 1.898 g/cm³", "family": "covalent amorphous films", "design": {"base": "Si", "second": "N", "second_percent": 18, "third": "H", "third_percent": 31, "fourth": null, "fourth_percent": 0, "packing": 81}, "nominal_atomic_percent": {"H": 31.0, "N": 18.0, "Si": 51.0}, "method": "One cell of this glass, which learned potentials quenched from the melt and DFT then relaxed. One cell's values scatter about the glass's. Springs hindered gas molecules from forming while it was hot, and where there is Si they also hinder any O from bonding to C or H. The density is an input. So fast a quench leaves far more dangling bonds than a real film has, and the composition may really crystallise or unmix. VASP then calculated the cells in r²SCAN+rVV10 at one k-point, without spin. A cell counts as relaxed if no force is over 0.15 eV/Å. A learned potential proposes how the ions follow a strain or a field, and directions in which it slides are pinned. That can leave one cell's modulus a fifth too high. The moduli are Voigt's averages, an upper bound. Neighbours are counted within 0.4 Å of the sum of their covalent radii but not across four-membered rings, and their means are over the atoms other than hydrogen. The mean bond length averages each kind of bond's median, and leaves out bonds to hydrogen. The formation energy is from the elements' crystals and molecules, whose runs had their own cutoff and k-meshes, with no correction. The electrons' responses are plain r²SCAN's. The spectrum is of independent electrons on a finer mesh, with the empty bands raised by HSE06's shift. The index is at 633 nm, from ε∞ in a finite field, with that spectrum's dispersion. A defect's absorption can pull a cell's index below √ε∞.", "check_against_measurements": {"summary": "Against measurements on deposited films, at their measured densities, this method's mean error, and its root-mean-square error in a change, were: Young's modulus 15% high and 31% (9 cases, and 4 with no value); index 31% high and 76% (10 cases, and 7 with no value); dielectric constant κ 4% low and 23% (13 cases, and 1 with no value). Over amorphous materials of all sorts, they were 1% high and 2% for 50 bond lengths, and 1% high and 13% for 53 coordination numbers. The index did no better than predicting no change. No formation energy or thermal conductivity was compared.", "properties": {"Young's modulus": {"bar": "missed, with an error in a change of 31%, against a bar of 22% and 143% for predicting no change", "least_change_taken_as_resolved": "37%"}, "dielectric constant κ": {"bar": "missed, with an error in a change of 23%, against a bar of 15% and 40% for predicting no change", "least_change_taken_as_resolved": "27%"}, "mean bond length": {"bar": "missed, with an error in a change of 2.7% among films, against a bar of 2% and 22% for predicting no change", "least_change_taken_as_resolved": "4%"}, "mean coordination number": {"bar": "missed, with an error in a change of 13% (15% among films), against a bar of 10% and 69% for predicting no change", "least_change_taken_as_resolved": "17%"}}, "failed": {"refractive index": "an error in a change of 76%, against a bar of 3.5% and 18% for predicting no change"}}, "atoms_in_the_cell": {"H": 39, "N": 23, "Si": 65}, "density_g_per_cm3": 1.898, "youngs_modulus_gpa": 67.606, "mean_coordination": 3.727, "mean_bond_length_angstrom": 2.083, "formation_energy_ev_per_atom": -0.206, "pressure_gpa": -2.19, "bulk_modulus_gpa": 39.202, "shear_modulus_gpa": 27.877, "failures": [], "structure_from_the_learned_potential": {"cubic_cell_side_angstrom": 12.415, "positions_angstrom": {"H": [[3.423, 4.688, 0.919], [10.631, 10.709, 7.541], [12.376, 0.316, 7.31], [9.645, 12.158, 5.866], [6.43, 4.314, 0.981], [11.823, 10.001, 9.507], [6.186, 6.409, 4.375], [4.424, 10.834, 8.702], [3.473, 9.732, 7.279], [7.735, 9.669, 8.587], [7.977, 4.791, 10.292], [4.459, 7.811, 3.55], [2.628, 0.486, 5.14], [5.934, 2.272, 5.03], [8.255, 2.616, 5.058], [0.903, 3.085, 0.564], [4.642, 7.616, 12.262], [5.757, 6.095, 10.951], [8.385, 7.95, 0.983], [0.383, 0.325, 10.28], [8.315, 6.841, 2.937], [3.857, 5.091, 7.415], [5.088, 3.694, 2.889], [10.696, 8.423, 11.329], [11.511, 7.337, 3.242], [1.783, 8.236, 2.749], [3.217, 2.216, 3.606], [9.303, 10.036, 10.333], [2.53, 1.35, 0.794], [5.452, 4.183, 5.532], [5.966, 7.116, 1.741], [0.537, 11.291, 5.702], [5.585, 8.518, 10.627], [7.355, 4.44, 3.19], [9.157, 1.491, 7.107], [3.041, 1.162, 11.111], [2.653, 5.581, 3.032], [8.5, 6.231, 12.115], [2.409, 3.605, 10.998]], "N": [[7.926, 5.109, 5.775], [0.241, 9.08, 7.2], [1.953, 8.451, 10.196], [7.588, 7.566, 7.117], [9.497, 9.211, 2.962], [6.941, 8.799, 3.916], [0.047, 6.838, 8.666], [9.52, 7.415, 5.099], [2.463, 7.301, 7.17], [0.553, 6.301, 11.425], [7.424, 10.285, 1.356], [4.919, 8.014, 5.981], [10.363, 5.984, 10.273], [2.42, 5.723, 9.461], [9.912, 5.878, 7.514], [0.047, 4.043, 9.949], [11.209, 4.388, 0.121], [11.6, 9.295, 4.781], [10.055, 8.333, 8.485], [7.747, 7.316, 9.828], [5.018, 7.035, 8.588], [12.347, 6.671, 5.757], [2.164, 9.262, 5.117]], "Si": [[11.725, 5.168, 11.092], [6.253, 0.906, 12.266], [3.452, 6.274, 8.213], [10.779, 4.066, 3.703], [6.35, 2.967, 8.225], [4.256, 9.828, 2.116], [0.404, 10.94, 2.497], [9.748, 3.423, 0.075], [11.353, 3.086, 8.956], [6.52, 10.201, 2.889], [10.937, 9.117, 0.208], [0.412, 10.508, 0.175], [8.647, 6.058, 10.656], [9.441, 1.522, 1.398], [9.041, 3.846, 5.317], [0.583, 9.822, 5.692], [2.966, 5.919, 1.616], [2.08, 1.644, 4.376], [0.729, 7.418, 7.192], [11.573, 7.239, 1.576], [4.577, 1.468, 7.645], [3.289, 8.61, 6.354], [10.008, 0.459, 11.75], [11.219, 7.636, 4.87], [0.325, 1.715, 7.649], [4.184, 0.242, 11.352], [8.309, 8.322, 8.529], [8.75, 6.503, 6.391], [10.521, 4.27, 7.111], [10.723, 1.633, 3.367], [7.134, 12.296, 3.802], [12.349, 0.193, 11.699], [5.978, 7.235, 10.04], [7.135, 1.457, 1.967], [12.173, 4.87, 5.567], [1.831, 4.097, 9.73], [4.96, 12.136, 9.184], [1.074, 1.633, 0.779], [10.74, 6.747, 8.76], [8.521, 11.214, 10.796], [5.903, 7.048, 7.095], [8.527, 8.04, 3.775], [1.268, 6.961, 9.976], [2.197, 9.544, 3.362], [1.318, 3.147, 5.998], [6.699, 10.925, 12.291], [0.454, 0.868, 2.869], [9.524, 12.228, 4.382], [7.702, 1.262, 7.305], [5.629, 7.773, 4.431], [11.286, 9.564, 8.207], [2.148, 9.038, 11.738], [7.286, 12.333, 9.159], [8.887, 9.309, 1.317], [6.455, 3.661, 2.313], [2.461, 2.59, 7.969], [10.75, 10.282, 3.597], [1.233, 7.02, 0.477], [4.137, 10.501, 12.286], [4.605, 7.577, 1.327], [7.236, 1.983, 10.259], [6.354, 4.821, 6.533], [6.06, 0.947, 5.684], [9.549, 2.38, 10.432], [10.469, 5.168, 1.545]]}}, "structure_relaxed_by_dft": {"cubic_cell_side_angstrom": 12.415, "positions_angstrom": {"H": [[3.417, 4.693, 0.896], [10.641, 10.73, 7.575], [12.308, 0.311, 7.324], [9.605, 12.054, 5.87], [6.437, 4.307, 1.021], [11.867, 9.971, 9.535], [6.209, 6.383, 4.362], [4.425, 10.829, 8.708], [3.502, 9.748, 7.272], [7.748, 9.698, 8.592], [8.005, 4.792, 10.178], [4.443, 7.78, 3.526], [2.603, 0.428, 5.199], [5.947, 2.329, 5.037], [8.269, 2.617, 5.072], [0.893, 3.081, 0.641], [4.626, 7.621, 12.232], [5.766, 6.117, 10.967], [8.399, 7.935, 0.927], [0.373, 0.362, 10.289], [8.313, 6.822, 2.92], [3.862, 5.092, 7.394], [5.07, 3.715, 2.926], [10.644, 8.453, 11.28], [11.57, 7.387, 3.179], [1.786, 8.151, 2.782], [3.242, 2.107, 3.607], [9.346, 10.085, 10.327], [2.501, 1.289, 0.79], [5.427, 4.219, 5.532], [6.0, 7.114, 1.691], [0.528, 11.318, 5.69], [5.605, 8.57, 10.609], [7.349, 4.441, 3.246], [9.154, 1.508, 7.101], [3.021, 1.157, 11.116], [2.677, 5.573, 3.033], [8.469, 6.177, 12.085], [2.427, 3.59, 11.003]], "N": [[7.923, 5.114, 5.787], [0.222, 9.077, 7.181], [2.0, 8.443, 10.173], [7.591, 7.563, 7.127], [9.49, 9.202, 2.932], [6.929, 8.778, 3.89], [0.058, 6.848, 8.656], [9.519, 7.41, 5.084], [2.47, 7.314, 7.169], [0.557, 6.337, 11.425], [7.401, 10.265, 1.363], [4.916, 7.984, 5.965], [10.377, 5.989, 10.269], [2.407, 5.706, 9.443], [9.924, 5.887, 7.499], [0.054, 4.057, 9.943], [11.282, 4.388, 0.142], [11.588, 9.307, 4.774], [10.067, 8.334, 8.487], [7.748, 7.333, 9.825], [5.021, 7.034, 8.591], [12.353, 6.669, 5.739], [2.158, 9.265, 5.119]], "Si": [[11.746, 5.173, 11.106], [6.243, 0.934, 12.266], [3.448, 6.268, 8.21], [10.791, 4.068, 3.735], [6.357, 3.002, 8.228], [4.243, 9.79, 2.105], [0.395, 10.889, 2.473], [9.741, 3.509, 0.164], [11.334, 3.097, 8.986], [6.5, 10.204, 2.9], [10.904, 9.149, 0.153], [0.41, 10.51, 0.136], [8.653, 6.051, 10.624], [9.432, 1.541, 1.402], [9.041, 3.856, 5.319], [0.577, 9.844, 5.689], [2.976, 5.923, 1.613], [2.089, 1.58, 4.396], [0.738, 7.422, 7.184], [11.561, 7.287, 1.546], [4.592, 1.48, 7.666], [3.299, 8.619, 6.352], [9.982, 0.47, 11.773], [11.208, 7.665, 4.931], [0.292, 1.707, 7.638], [4.184, 0.259, 11.349], [8.319, 8.34, 8.532], [8.75, 6.506, 6.393], [10.542, 4.272, 7.115], [10.726, 1.621, 3.388], [7.121, 12.297, 3.813], [12.322, 0.212, 11.703], [5.981, 7.259, 10.046], [7.126, 1.452, 1.984], [12.198, 4.845, 5.571], [1.828, 4.076, 9.734], [4.97, 12.128, 9.189], [1.05, 1.617, 0.81], [10.754, 6.742, 8.754], [8.519, 11.225, 10.808], [5.904, 7.045, 7.098], [8.519, 8.03, 3.749], [1.28, 6.966, 9.964], [2.191, 9.481, 3.354], [1.309, 3.113, 5.987], [6.686, 10.931, 12.296], [0.451, 0.808, 2.899], [9.507, 12.228, 4.388], [7.705, 1.276, 7.333], [5.62, 7.739, 4.406], [11.299, 9.571, 8.23], [2.161, 9.067, 11.709], [7.286, 12.347, 9.173], [8.863, 9.305, 1.282], [6.445, 3.66, 2.363], [2.443, 2.556, 7.967], [10.734, 10.281, 3.568], [1.251, 7.049, 0.479], [4.136, 10.511, 12.28], [4.626, 7.561, 1.3], [7.223, 1.998, 10.268], [6.348, 4.819, 6.532], [6.077, 0.995, 5.688], [9.518, 2.423, 10.501], [10.508, 5.171, 1.568]]}}, "run_times": ["melt and quenches on learned NEPs in LAMMPS, and an anneal on PET-MAD-S 1.6, 6 runs (126 to 131 atoms): 3,127 to 6,322 s each on 4 vCPUs (AMD EPYC, Intel Xeon).", "r²SCAN+rVV10 relaxation in VASP, 6 runs (126 to 131 atoms): 520 to 3,075 s each on 16 vCPUs (AMD EPYC).", "r²SCAN response to a field in VASP, 4 runs (126 to 131 atoms): 1,067 to 3,560 s each on 16 vCPUs (AMD EPYC, Intel Xeon).", "r²SCAN+rVV10 force constants in VASP, 3 runs (126 to 131 atoms): 859 to 1,040 s each on 16 vCPUs (AMD EPYC).", "r²SCAN+rVV10 elastic constants in VASP, 6 runs (126 to 131 atoms): 922 to 2,237 s each on 16 vCPUs (AMD EPYC, Intel Xeon).", "HSE06 levels in VASP, 4 runs (126 to 131 atoms): 145 to 156 s each on 16 vCPUs (AMD EPYC).", "r²SCAN optical spectrum in VASP, 4 runs (126 to 131 atoms): 473 to 676 s each on 16 vCPUs (AMD EPYC, Intel Xeon).", "r²SCAN+rVV10 force constants in VASP, with no result: 388 s on 16 vCPUs (Intel Xeon)."]}